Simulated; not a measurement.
{"formula": "Rb2C2", "space_group": "Pnma", "property": "effective masses", "method": {"name": "r²SCAN without spin–orbit coupling or phonons, as the bare bands' conductivity masses, averaged over each edge's carriers at 300 K", "program": "The DFT code and BoltzTraP2 26.3.1", "known_error": "We have no test on bands as narrow as its holes', whose masses depend strongly on the functional, and whose real carriers often hop as small polarons, while in our tests the electrons' masses of 12 semiconductors were 8% off HSE06's."}, "notes": ["A carrier's mass is the harmonic mean over directions.", "The distance to the next band is the least at one k-point, among the states within 0.1 eV of the edge.", "Coordinates of k are in the reciprocal axes of the conventional cell.", "The remaining notes are on the crystal's structure and ground state.", "The gap in r²SCAN is typically 20 to 30% too narrow, by our tests."], "values": {"electron_mass_mₑ": 2.0, "electron_masses_by_direction_mₑ": {"along a": 1.3, "along b": 1.4, "along c": 15}, "electron_density_of_states_mass_mₑ": 5.4, "effective_density_of_conduction_states_at_300_K_per_cm3": 3.2e+20, "conduction_bottom_at": "zone-boundary point k = (0, 0.5, 0.5)", "distance_to_the_next_conduction_band_eV": 0.0, "hole_mass_mₑ": 3.3, "hole_masses_by_direction_mₑ": {"along a": 1.4, "along b": 6.3, "along c": 42}, "hole_density_of_states_mass_mₑ": 6.0, "effective_density_of_valence_states_at_300_K_per_cm3": 3.7e+20, "valence_top_at": "Γ", "distance_to_the_next_valence_band_eV": 0.0}, "structure": {"cell": {"a": 9.345, "b": 4.759, "c": 9.757}, "sites": [["Rb", "4c", 0.0116, 0.25, 0.1713], ["Rb", "4c", 0.1623, 0.25, 0.5731], ["C", "4c", 0.2091, 0.25, 0.9086], ["C", "4c", 0.3312, 0.25, 0.8539]], "relaxed_in": "r²SCAN", "starting_structure": "a calculated one from the Materials Project"}, "ground_state": {"method": "r²SCAN", "program": "dft", "energy_above_hull_meV_per_atom": 217, "magnetic_order": "none"}, "notes_on_the_results": {"notes": ["Two bands meet at the conduction bottom, to within 5 meV."]}, "run_times": {"this_property": ["r²SCAN single point with band energies, 2 runs (16 atoms, 24 k-points): 8 s (bands at 2 k-points) and 13 s (bands at 28 k-points) on 4 vCPUs (AMD EPYC).", "r²SCAN single point with band energies, 5 runs (16 atoms, 24 k-points): from 9 s (bands at 170 k-points) to 65 s (bands at 320 k-points) on 16 vCPUs, summing to 1.9 min.", "BoltzTraP2, band interpolation and Boltzmann transport (16 atoms, 9 bands, 495 irreducible k-points): 8 s on 4 vCPUs (AMD EPYC).", "Together these used 33 vCPU-minutes."]}}